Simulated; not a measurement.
{"formula": "Mg4In3", "space_group": "Immm", "property": "optical response and colour of a metal", "method": {"name": "r²SCAN", "program": "dft", "known_error": "In our tests on 21 metals, its reflectance near 633 nm missed the measured one by 4 percentage points in the median, but by 19 to 28 in copper, TiN and AuAl₂, and in an earlier test by 38 in VN."}, "notes": ["The spectrum is that of independent particles, without local fields or spin–orbit coupling. The free electrons' damping isn't calculated, but taken as 0.1 eV. The transitions between bands are smeared by 0.1 eV, and their lifetimes, which would smooth peaks and dips, are left out.", "A reflectance is a flat surface's at normal incidence, and the colour is that of its mirror reflection in daylight. They and ε are means over polarisations. The film is free-standing and has that mean ε, and the sunlight is AM1.5G. The sphere is far smaller than the wavelength, and a value for a range is a mean over photon energy.", "The lowest plasmon is taken as the first energy at which ε₁ rises through zero with an ε₂ under 2, or under 5 if that zero is sharp. The strongest peak of energy loss can lie far higher. Over 8 eV ε₁ often grazes zero, so the plasmon can be many eV wide, and another zero could have counted. Its energy hasn't been tested against measurement."], "values": {"unscreened_plasma_energy_of_free_electrons_eV": 8.23, "least_unscreened_plasma_energy_over_polarisations_eV": 7.58, "polarisation_of_plasmon_and_onset": "along a", "lowest_plasmon_eV": 11.68, "interband_onset_eV": null, "reflectance_percent": {"450 nm": 85, "550 nm": 87, "633 nm": 84, "650 nm": 83}, "permittivity_at_633_nm": {"ε1": -35, "ε2": 28}, "interband_ε2": {"0.5 eV": 65, "0.75 eV": 44, "1 eV": 47, "1.25 eV": 34, "1.5 eV": 34, "2 eV": 25, "3 eV": 5.9, "5 eV": 1.2}, "plasmonic_quality_−ε1/ε2_at_633_nm": 1.3, "colour_CIELAB": {"L*": 94, "a*": -1, "b*": 1, "C*": 1}, "sunlight_absorbed_by_an_opaque_piece_percent": 16, "daylight_through_a_10_nm_film_percent": 14, "width_of_hyperbolic_range_eV": 0.0, "absorption_of_a_small_sphere_in_water_um2_per_um3": {"400 to 700 nm": 5.4, "700 to 1350 nm": 2.2}, "mean_interband_ε2_from_800_to_2500_nm": 41}, "structure": {"cell": {"a": 3.234, "b": 4.399, "c": 22.286}, "sites": [["Mg", "4i", 0, 0, 0.2873], ["Mg", "4i", 0, 0, 0.4288], ["In", "2a", 0, 0, 0], ["In", "4i", 0, 0, 0.1464]], "relaxed_in": "r²SCAN", "starting_structure": "a calculated one from the Alexandria database"}, "ground_state": {"method": "r²SCAN", "program": "dft", "energy_above_hull_meV_per_atom": 9, "magnetic_order": "none"}, "notes_on_the_results": {"notes": ["The free electrons' plasma energy is 8.23 eV (8.9 along a, 8.1 along b and 7.6 along c). The plasmon is given for light polarised along a, where the crystal conducts best. With the transitions between bands, the lowest plasmon lies at 11.68 eV, where that polarisation's ε₁ rises through zero and ε₂, with the free electrons' part, is 0.07.", "For light polarised along a, the ε₂ of the transitions between bands is already over 1 at 0.3 eV, the lowest energy that is looked at, so no onset is given. A clear window, in which it stays under 1 just above the plasmon, is looked for only where the plasmon lies under 5 eV.", "At 633 nm, by axis, ε is −37 + 21i along a, −30 + 46i along b and −39 + 18i along c. Depending on the polarisation, it reflects 86% along a, 78% along b and 88% along c, a contrast of 11 points by the unrounded values.", "Between 0.5 and 5 eV, a small sphere of it in water absorbs with its most prominent peak at 1.56 eV, where its cross-section for each volume is 3.6 μm² per μm³ and ε is −7.5 + 25i for the polarisation that absorbs most. By 5 eV that cross-section has risen further, to 126. The sphere's plasmon needs ε₁ near −3.5 and a small ε₂.", "From 1.64 eV to 1.73 eV, ε₁ is negative for one polarisation and positive for another. But to count as hyperbolic it has to be larger in size than ε₂ in both, and no such range is 0.05 eV wide. Within that stretch it comes nearest at 1.68 eV, where ε is −38 + 31i along a, 2.4 + 37i along b and −51 + 35i along c."]}, "run_times": {"this_property": ["r²SCAN single point with independent-particle optics (7 atoms, 392 k-points, 45 empty bands, k·p interpolation between the k-points): 9.7 min on 4 vCPUs (AMD EPYC)."]}}